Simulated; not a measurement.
{"film": "amorphous Si₄O₅N₂", "gas": "HBr", "bond": "Si–N", "reaction": "Si–N + HBr → Si–Br + H–N", "method": "Plane-wave PAW DFT in VASP 6.6.1, at Γ, in fixed periodic cells with one molecule and no spin. The learned potential PET-MAD, with D3(BJ), proposed paths from each bond's roomiest sides, chose the bonds that DFT repeats, and chose the optimiser's steps. r²SCAN+rVV10 converged every minimum and saddle on its own forces at 400 eV, and relaxed down both sides of each saddle. Vibrations, and the energies that an outcome or a doubt quotes, are also at those settings. The other energies are single points at those structures, at 600 eV and with harder PAW datasets for most non-metals, in r²SCAN+rVV10, r²SCAN, rev-vdW-DF2 and PBE0-D3(BJ), of which the last three may prefer other structures. The top and the products were also tried as a triplet and with opposed spins, in r²SCAN+rVV10.", "cells": "The film is modelled by 6 periodic cells, with no surface, which were chosen from 32 for a low energy, a wide gap and few dangling bonds. First learned NEP potentials quenched them from the melt at a median of about 4 K/ps and a chosen density, with springs against gas molecules, and the learned PET-MAD-S 1.6 annealed those. r²SCAN, in an earlier build of our DFT code, then aged each by keeping whichever of over 100 local disturbances lowered it, and r²SCAN+rVV10 relaxed it to zero stress. This record uses 3 of them, with their atoms relaxed again in VASP.", "atoms_in_a_cell": {"N": 20, "O": 50, "Si": 40}, "check_against_measurements": "These reactions missed our check against the literature, which is thin, and covers only H₂O and H₂ at Si–O, Ge–O, Si–Si and Si–N. With zero-point energies, r²SCAN+rVV10's lowest energies of reaction were 0.5 to 1.6 eV under four measured enthalpies, in silica, a sodium silicate and amorphous silicon, with one sign right. That mean error of 1.1 eV, or 530% of their size, misses both our first mark of 35% and the looser 0.3 eV that replaced it. Looking afterwards, we found each measured value between our lowest and typical ones, so these quickly made cells' most strained bonds are probably weaker than those that such measurements see. Only two of three measured orders were right, as H₂ came out harder to free from silicon than from its nitride. Two barriers met their mark of 25% on average, which says little: H₂'s release from silicon was 36% too high, and SiO₂'s typical barrier for H₂O matched a value that a model only extrapolates from the growth of cracks.", "known_errors": "In 14 such reactions of small molecules, all four functionals put the top too low against CCSD(T), by 0.16 to 0.23 eV on average (12 to 18%). So their agreement doesn't bound the error, and a rate may be 10³ to 10⁴ times too high at 25 °C, though tunnelling would raise the true one. Their energies of reaction were 0.03 to 0.05 eV off (4 to 8%). At 26 bonds in films, none of them a sulphide or selenide, our second DFT code agreed in r²SCAN+rVV10 to about 0.01 eV (1 to 2%). So did a 2×2×2 mesh, but for In₂O₃ and silicon's Si–Si, where it was 0.05 to 0.08 eV higher (3 to 13%). The search can miss the molecule's lowest pose near a bond, which leaves a barrier too low. The rest is by the learned potential. In a cell twice as wide, tops moved by 0.05 eV on average (3%) and products by 0.08 eV (13%), mostly down. The choice of random bonds leaves a typical value unsure by about 0.2 eV (11% of a top, and 27% of an energy of reaction), and a lowest value depends on these cells' few most strained bonds. In eight cases of silicon's compounds with no metal, a search with twice the effort moved no lowest or median top or energy of reaction by over 0.07 eV (7% of their mean size).", "definitions": "The molecule H–Y splits across one of the film's bonds M–X, to give M–Y and X–H. Here M is Si, X is N, and Y is the molecule's Br. Energies over the free gas include the strain of making room in a cell of fixed volume, which a surface would spare, and which can outweigh the bonds' own energies in a dense film or for a large molecule. The molecule reacts alone, inside the film. A second molecule, a surface, a charge or a radical can lower the barrier greatly. Other reactions, as where H goes to an atom that isn't bonded to M, weren't searched, and may be easier or end lower. These products too may lie lower once they have moved further apart. The top is the path's highest saddle, and the barrier counts from the lowest minimum found before it, which is usually the intact molecule near the bond or bound to M. Its way through the film to that minimum isn't included, and may be the slower step. The potential also proposed other forms of the molecule and of the products near the path's two ends, and the ways between those and the path weren't followed. The energy of reaction is that of the products' lowest form found. Where the film relaxed lower once the gas was taken away, energies count from that. Rates are for one bond, by harmonic transition-state theory, with no tunnelling or back reaction. Only the molecule, M, X and X's own H vibrate, none more softly than 60 cm⁻¹. A prefactor goes with the barrier as given, and so holds the zero-point term. The rate at 1 bar is the rate once there times the chance that a molecule is there, in equilibrium with an ideal gas, and free energies have each gas at 1 bar. The film needn't last at these temperatures.", "search": "The cells have 179 such bonds. The potential searched 24 at random, and 24 more whose tops or products were their cell's lowest in a quicker look at the rest. At the random ones it found a saddle at 10, products that didn't last at 10, the molecule splitting at another bond first at 1, the molecule falling apart once it was put there at 1, other bonds reacting too or instead at 1 and no path at 1. Those counts aren't DFT's. At each bond with a barrier the potential then tried eight more poses of the intact molecule, and any in which the film had moved far or settled was passed over. DFT relaxed the lowest if it looked likely to add at least 0.08 eV and a tenth to the barrier, beyond any lasting change of the film at the path's start. ", "summary_eV": {"the lowest top over the free gas": {"r²SCAN+rVV10": -0.22, "r²SCAN": 0.14, "rev-vdW-DF2": -0.17, "PBE0-D3(BJ)": -0.27, "note": "M and X stay bonded."}, "the barrier at the bond with the lowest top": {"r²SCAN+rVV10": 0.22, "r²SCAN": 0.22, "rev-vdW-DF2": 0.22, "PBE0-D3(BJ)": 0.19, "note": "M and X stay bonded."}, "the lowest energy of reaction": {"r²SCAN+rVV10": -1.57, "r²SCAN": -1.24, "rev-vdW-DF2": -1.46, "PBE0-D3(BJ)": -1.6}, "a typical top over the free gas": {"r²SCAN+rVV10": 1.66, "r²SCAN": 2.04, "rev-vdW-DF2": 1.71, "PBE0-D3(BJ)": 1.62, "note": "It's over 3 bonds. The potential found a path of this reaction's own at only 11 of 24 random bonds. M and X stay bonded at 3 of them."}, "a typical barrier": {"r²SCAN+rVV10": 1.66, "r²SCAN": 1.68, "rev-vdW-DF2": 1.66, "PBE0-D3(BJ)": 1.66, "note": "It's over 3 bonds. The potential found a path of this reaction's own at only 11 of 24 random bonds. M and X stay bonded at 3 of them."}, "a typical energy of reaction": {"r²SCAN+rVV10": 1.26, "r²SCAN": 1.63, "rev-vdW-DF2": 1.31, "PBE0-D3(BJ)": 1.14, "note": "It's over 3 bonds. The potential found a path of this reaction's own at only 11 of 24 random bonds. M and X stay bonded at 3 of them."}}, "methods_agree_on": {"the sign of the lowest energy of reaction": true, "the sign of a typical energy of reaction": true, "the order of the bonds' tops": true, "the order of their energies of reaction": true}, "bonds": [{"cell": 1, "atoms_M_and_X": [77, 7], "chosen_for": "being typical", "outcome": "The path has 2 saddles. The barrier counts from another minimum of the molecule's, which lies 0.02 eV under the path's start. M and X stay bonded in the products.", "over_the_free_gas_and_the_bare_film_eV": {"before the top": {"r²SCAN+rVV10": -0.43, "r²SCAN": -0.1, "rev-vdW-DF2": -0.39, "PBE0-D3(BJ)": -0.46}, "top": {"r²SCAN+rVV10": 1.58, "r²SCAN": 1.95, "rev-vdW-DF2": 1.67, "PBE0-D3(BJ)": 1.49}, "products": {"r²SCAN+rVV10": 1.39, "r²SCAN": 1.75, "rev-vdW-DF2": 1.49, "PBE0-D3(BJ)": 1.23}}, "barrier_eV": {"r²SCAN+rVV10": 2.01, "r²SCAN": 2.05, "rev-vdW-DF2": 2.06, "PBE0-D3(BJ)": 1.95}, "r²SCAN+rVV10": {"zero-point_energies_to_add_eV": {"before the top": 0.05, "top": 0.02, "products": 0.17}, "top's_imaginary_wavenumber_with_the_rest_of_the_film_held_per_cm": 603, "each_step's_start,_saddle_and_end_over_the_path's_start,_at_the_search's_settings,_eV": [[0.0, 2.0, 0.84], [0.84, 1.86, 1.82]], "bare_film": {"M's_neighbours_Å": "O 1.62, O 1.65, N 1.73, N 1.77", "X's_neighbours_Å": "Si 1.73, Si 1.75, Si 1.78", "angles_at_X_from_M_degrees": [107, 129], "distances_Å": {"M–X": 1.73}, "Bader_charges": {"M": 3.18, "X": -2.31}, "gap_at_Γ_eV": {"r²SCAN+rVV10": 4.91, "PBE0-D3(BJ)": 6.73}}, "before the top": {"distances_Å": {"M–X": 1.73, "M–Y": 4.86, "Y–H": 1.44, "X–H": 5.69}, "Bader_charges": {"M": 3.18, "X": -2.31, "Y": -0.2, "H": 0.22}, "Y's_neighbours_Å": "H 1.44", "gap_at_Γ_eV": {"r²SCAN+rVV10": 4.9, "PBE0-D3(BJ)": 6.73}}, "top": {"distances_Å": {"M–X": 1.81, "M–Y": 2.95, "Y–H": 1.85, "X–H": 1.22}, "Bader_charges": {"M": 3.17, "X": -2.14, "Y": -0.57, "H": 0.41}, "gap_at_Γ_eV": {"r²SCAN+rVV10": 3.67, "PBE0-D3(BJ)": 5.32}}, "products": {"distances_Å": {"M–X": 1.88, "M–Y": 2.48, "Y–H": 2.44, "X–H": 1.05}, "Bader_charges": {"M": 3.11, "X": -2.08, "Y": -0.67, "H": 0.5}, "Y's_neighbours_Å": "Si 2.48", "gap_at_Γ_eV": {"r²SCAN+rVV10": 3.77, "PBE0-D3(BJ)": 5.43}}, "atoms_about_M_at_the_top_Å": "Si(M) 0.00 0.00 0.00; O -0.59 0.24 -1.47; O 0.86 1.35 0.34; N -1.08 -0.31 1.36; N(X) 1.21 -1.32 0.20; H(H) 0.27 -2.09 0.05; Si -1.96 1.16 1.65; Si 1.99 -1.03 1.88; Br(Y) -1.37 -2.52 -0.69; O -2.46 1.64 0.18; Si -0.71 -1.72 2.35; Si 2.16 -2.24 -1.06; N 0.78 -1.11 3.07; N 2.83 0.46 1.85; O -0.17 -3.22 1.85; O 2.29 -3.66 -0.32; N 3.42 -1.95 2.10; O -2.88 -2.46 -3.07", "rates": {"25 °C": {"log10_prefactor_per_s": 12.4, "log10_rate_once_there_per_s": -21.5, "log10_rate_at_1_bar_per_s": -22.2, "its_range_over_the_methods": [-28.3, -20.9], "free_energy_of_reaction_eV": 2.02}, "400 °C": {"log10_prefactor_per_s": 12.2, "log10_rate_once_there_per_s": -2.9, "log10_rate_at_1_bar_per_s": -7.0, "its_range_over_the_methods": [-9.7, -6.3], "free_energy_of_reaction_eV": 2.63}, "900 °C": {"log10_prefactor_per_s": 12.1, "log10_rate_once_there_per_s": 3.4, "log10_rate_at_1_bar_per_s": -1.7, "its_range_over_the_methods": [-3.3, -1.3], "free_energy_of_reaction_eV": 3.42}}}}, {"cell": 1, "atoms_M_and_X": [79, 9], "chosen_for": "a low top", "outcome": "The path has one saddle. M and X stay bonded in the products.", "over_the_free_gas_and_the_bare_film_eV": {"before the top": {"r²SCAN+rVV10": -0.43, "r²SCAN": -0.1, "rev-vdW-DF2": -0.39, "PBE0-D3(BJ)": -0.46}, "top": {"r²SCAN+rVV10": -0.07, "r²SCAN": 0.27, "rev-vdW-DF2": 0.03, "PBE0-D3(BJ)": -0.05}, "products": {"r²SCAN+rVV10": -0.23, "r²SCAN": 0.11, "rev-vdW-DF2": -0.17, "PBE0-D3(BJ)": -0.3}}, "barrier_eV": {"r²SCAN+rVV10": 0.36, "r²SCAN": 0.37, "rev-vdW-DF2": 0.41, "PBE0-D3(BJ)": 0.4}, "r²SCAN+rVV10": {"zero-point_energies_to_add_eV": {"before the top": 0.04, "top": -0.01, "products": 0.16}, "top's_imaginary_wavenumber_with_the_rest_of_the_film_held_per_cm": 511, "bare_film": {"M's_neighbours_Å": "O 1.64, O 1.66, N 1.75, N 1.75", "X's_neighbours_Å": "Si 1.75, Si 1.76, Si 1.77", "angles_at_X_from_M_degrees": [115, 129], "distances_Å": {"M–X": 1.75}, "Bader_charges": {"M": 3.17, "X": -2.3}, "gap_at_Γ_eV": {"r²SCAN+rVV10": 4.91, "PBE0-D3(BJ)": 6.73}}, "before the top": {"distances_Å": {"M–X": 1.75, "M–Y": 3.53, "Y–H": 1.44, "X–H": 3.84}, "Bader_charges": {"M": 3.17, "X": -2.3, "Y": -0.2, "H": 0.22}, "Y's_neighbours_Å": "H 1.44", "gap_at_Γ_eV": {"r²SCAN+rVV10": 4.91, "PBE0-D3(BJ)": 6.73}}, "top": {"distances_Å": {"M–X": 1.82, "M–Y": 3.29, "Y–H": 1.72, "X–H": 1.3}, "Bader_charges": {"M": 3.17, "X": -2.15, "Y": -0.57, "H": 0.4}, "gap_at_Γ_eV": {"r²SCAN+rVV10": 4.06, "PBE0-D3(BJ)": 5.69}}, "products": {"distances_Å": {"M–X": 1.94, "M–Y": 2.48, "Y–H": 2.23, "X–H": 1.04}, "Bader_charges": {"M": 3.08, "X": -2.03, "Y": -0.66, "H": 0.47}, "Y's_neighbours_Å": "Si 2.48", "gap_at_Γ_eV": {"r²SCAN+rVV10": 4.4, "PBE0-D3(BJ)": 6.07}}, "atoms_about_M_at_the_top_Å": "Si(M) 0.00 0.00 0.00; O -1.01 -0.29 1.24; O 0.44 -1.47 -0.60; N 1.45 0.72 0.64; N(X) -0.47 1.33 -1.15; H(H) -1.53 0.71 -1.57; Si 2.70 0.76 -0.54; Si -0.82 -1.54 2.28; Si 1.41 1.22 2.29; Si 1.08 -2.77 0.25; N 2.02 0.50 -2.17; Si 0.80 1.68 -2.41; Si -1.23 2.93 -0.73; Br(Y) -2.88 -0.36 -1.54; N -2.59 2.75 0.27; O 1.52 3.10 -2.01; O -0.16 4.06 -0.19; O 0.08 1.76 -3.85; O -1.71 3.40 -2.19", "rates": {"25 °C": {"log10_prefactor_per_s": 13.3, "log10_rate_once_there_per_s": 7.1, "log10_rate_at_1_bar_per_s": 6.5, "its_range_over_the_methods": [0.9, 6.5], "free_energy_of_reaction_eV": 0.38}, "400 °C": {"log10_prefactor_per_s": 12.9, "log10_rate_once_there_per_s": 10.1, "log10_rate_at_1_bar_per_s": 6.0, "its_range_over_the_methods": [3.5, 6.0], "free_energy_of_reaction_eV": 0.97}, "900 °C": {"log10_prefactor_per_s": 12.7, "log10_rate_once_there_per_s": 11.1, "log10_rate_at_1_bar_per_s": 6.0, "its_range_over_the_methods": [4.5, 6.0], "free_energy_of_reaction_eV": 1.74}}}}, {"cell": 1, "atoms_M_and_X": [85, 1], "chosen_for": "low products", "outcome": "The path has one saddle. The barrier counts from another minimum of the molecule's, which lies 0.12 eV under the path's start. That minimum was found close by in another search, which may not be among these runs.", "over_the_free_gas_and_the_bare_film_eV": {"before the top": {"r²SCAN+rVV10": -0.4, "r²SCAN": -0.07, "rev-vdW-DF2": -0.34, "PBE0-D3(BJ)": -0.44}, "top": {"r²SCAN+rVV10": 0.57, "r²SCAN": 0.93, "rev-vdW-DF2": 0.57, "PBE0-D3(BJ)": 0.55}, "products": {"r²SCAN+rVV10": -1.57, "r²SCAN": -1.24, "rev-vdW-DF2": -1.46, "PBE0-D3(BJ)": -1.6}}, "barrier_eV": {"r²SCAN+rVV10": 0.97, "r²SCAN": 1.0, "rev-vdW-DF2": 0.91, "PBE0-D3(BJ)": 0.99}, "r²SCAN+rVV10": {"zero-point_energies_to_add_eV": {"before the top": 0.05, "top": -0.01, "products": 0.15}, "top's_imaginary_wavenumber_with_the_rest_of_the_film_held_per_cm": 962, "bare_film": {"M's_neighbours_Å": "O 1.63, O 1.63, N 1.75, N 1.81", "X's_neighbours_Å": "Si 1.72, Si 1.72, Si 1.75", "angles_at_X_from_M_degrees": [88, 137], "distances_Å": {"M–X": 1.75}, "Bader_charges": {"M": 3.18, "X": -2.32}, "gap_at_Γ_eV": {"r²SCAN+rVV10": 4.91, "PBE0-D3(BJ)": 6.73}}, "before the top": {"distances_Å": {"M–X": 1.74, "M–Y": 3.97, "Y–H": 1.44, "X–H": 5.96}, "Bader_charges": {"M": 3.18, "X": -2.32, "Y": -0.2, "H": 0.22}, "Y's_neighbours_Å": "H 1.44", "gap_at_Γ_eV": {"r²SCAN+rVV10": 4.87, "PBE0-D3(BJ)": 6.7}}, "top": {"distances_Å": {"M–X": 1.83, "M–Y": 3.18, "Y–H": 1.76, "X–H": 1.35}, "Bader_charges": {"M": 3.17, "X": -2.16, "Y": -0.54, "H": 0.38}, "gap_at_Γ_eV": {"r²SCAN+rVV10": 3.83, "PBE0-D3(BJ)": 5.49}}, "products": {"distances_Å": {"M–X": 3.16, "M–Y": 2.21, "Y–H": 5.34, "X–H": 1.02}, "Bader_charges": {"M": 3.07, "X": -2.0, "Y": -0.68, "H": 0.46}, "Y's_neighbours_Å": "Si 2.21", "gap_at_Γ_eV": {"r²SCAN+rVV10": 4.91, "PBE0-D3(BJ)": 6.76}}, "atoms_about_M_at_the_top_Å": "Si(M) 0.00 0.00 0.00; O 0.42 0.11 -1.55; O 1.31 0.59 0.72; N -0.95 -1.48 0.37; N(X) -1.50 0.99 0.36; H(H) -1.14 0.99 1.66; Si -2.39 -0.55 0.15; Br(Y) -0.30 0.50 3.13; Si -2.23 2.40 -0.47; O -1.04 2.83 -1.46; N -3.04 -0.76 -1.49; N -3.62 -0.62 1.34; O -3.52 1.81 -1.30; N -3.07 1.29 3.73", "rates": {"25 °C": {"log10_prefactor_per_s": 13.1, "log10_rate_once_there_per_s": -3.2, "log10_rate_at_1_bar_per_s": -4.3, "its_range_over_the_methods": [-10.5, -4.2], "free_energy_of_reaction_eV": -0.97}, "400 °C": {"log10_prefactor_per_s": 12.6, "log10_rate_once_there_per_s": 5.4, "log10_rate_at_1_bar_per_s": 1.1, "its_range_over_the_methods": [-1.7, 1.2], "free_energy_of_reaction_eV": -0.4}, "900 °C": {"log10_prefactor_per_s": 12.5, "log10_rate_once_there_per_s": 8.3, "log10_rate_at_1_bar_per_s": 3.1, "its_range_over_the_methods": [1.5, 3.1], "free_energy_of_reaction_eV": 0.33}}}}, {"cell": 1, "atoms_M_and_X": [90, 4], "chosen_for": "being typical", "outcome": "The path has 2 saddles. The barrier counts from another minimum of the molecule's, which lies 0.12 eV under the path's start. M and X stay bonded in the products.", "over_the_free_gas_and_the_bare_film_eV": {"before the top": {"r²SCAN+rVV10": -0.43, "r²SCAN": -0.1, "rev-vdW-DF2": -0.39, "PBE0-D3(BJ)": -0.46}, "top": {"r²SCAN+rVV10": 1.97, "r²SCAN": 2.33, "rev-vdW-DF2": 1.98, "PBE0-D3(BJ)": 1.97}, "products": {"r²SCAN+rVV10": 1.83, "r²SCAN": 2.19, "rev-vdW-DF2": 1.87, "PBE0-D3(BJ)": 1.71}}, "barrier_eV": {"r²SCAN+rVV10": 2.4, "r²SCAN": 2.43, "rev-vdW-DF2": 2.36, "PBE0-D3(BJ)": 2.43}, "r²SCAN+rVV10": {"zero-point_energies_to_add_eV": {"before the top": 0.05, "top": 0.0, "products": 0.16}, "top's_imaginary_wavenumber_with_the_rest_of_the_film_held_per_cm": 1107, "each_step's_start,_saddle_and_end_over_the_path's_start,_at_the_search's_settings,_eV": [[0.0, 2.28, 0.81], [0.81, 2.22, 2.17]], "bare_film": {"M's_neighbours_Å": "O 1.60, O 1.62, O 1.63, N 1.73", "X's_neighbours_Å": "Si 1.73, Si 1.76, Si 1.78", "angles_at_X_from_M_degrees": [111, 117], "distances_Å": {"M–X": 1.73}, "Bader_charges": {"M": 3.22, "X": -2.31}, "gap_at_Γ_eV": {"r²SCAN+rVV10": 4.91, "PBE0-D3(BJ)": 6.73}}, "before the top": {"distances_Å": {"M–X": 1.73, "M–Y": 4.74, "Y–H": 1.44, "X–H": 5.97}, "Bader_charges": {"M": 3.23, "X": -2.32, "Y": -0.2, "H": 0.22}, "Y's_neighbours_Å": "H 1.44", "gap_at_Γ_eV": {"r²SCAN+rVV10": 4.9, "PBE0-D3(BJ)": 6.73}}, "top": {"distances_Å": {"M–X": 1.8, "M–Y": 3.44, "Y–H": 1.83, "X–H": 1.35}, "Bader_charges": {"M": 3.22, "X": -2.14, "Y": -0.52, "H": 0.37}, "gap_at_Γ_eV": {"r²SCAN+rVV10": 3.8, "PBE0-D3(BJ)": 5.49}}, "products": {"distances_Å": {"M–X": 2.05, "M–Y": 2.42, "Y–H": 2.42, "X–H": 1.03}, "Bader_charges": {"M": 3.1, "X": -1.98, "Y": -0.64, "H": 0.44}, "Y's_neighbours_Å": "Si 2.42", "gap_at_Γ_eV": {"r²SCAN+rVV10": 4.55, "PBE0-D3(BJ)": 6.29}}, "atoms_about_M_at_the_top_Å": "Si(M) 0.00 0.00 0.00; O 1.24 0.78 -0.59; O -1.39 0.63 -0.50; O 0.01 -1.57 -0.40; N(X) 0.30 -0.02 1.77; H(H) -0.87 0.59 2.05; Si -1.20 -2.53 -0.94; Si -2.93 0.08 -0.59; Si 0.95 -1.73 2.28; Si 1.32 1.39 2.38; O 0.77 2.71 1.56; Br(Y) -2.17 1.87 1.90; N 2.57 -1.93 1.74; N 3.02 1.06 2.14; O -4.16 0.22 0.50; O 1.07 -1.49 3.87; N 0.98 1.79 4.04; O -1.75 1.51 4.60; O -0.65 3.87 3.54", "rates": {"25 °C": {"log10_prefactor_per_s": 12.8, "log10_rate_once_there_per_s": -27.7, "log10_rate_at_1_bar_per_s": -28.4, "its_range_over_the_methods": [-34.3, -28.4], "free_energy_of_reaction_eV": 2.45}, "400 °C": {"log10_prefactor_per_s": 12.3, "log10_rate_once_there_per_s": -5.6, "log10_rate_at_1_bar_per_s": -9.7, "its_range_over_the_methods": [-12.4, -9.7], "free_energy_of_reaction_eV": 3.06}, "900 °C": {"log10_prefactor_per_s": 12.2, "log10_rate_once_there_per_s": 1.9, "log10_rate_at_1_bar_per_s": -3.2, "its_range_over_the_methods": [-4.8, -3.2], "free_energy_of_reaction_eV": 3.84}}}}, {"cell": 2, "atoms_M_and_X": [107, 11], "chosen_for": "being typical", "outcome": "The path has one saddle. With the rest of the film held, the reacting atoms have no unstable vibration at the top, so their softest stands in for it, and any rate is rougher. The products' lowest form is 0.68 eV under the path's own end. M and X stay bonded in the products.", "over_the_free_gas_and_the_bare_film_eV": {"before the top": {"r²SCAN+rVV10": 0.86, "r²SCAN": 1.27, "rev-vdW-DF2": 0.93, "PBE0-D3(BJ)": 0.77}, "top": {"r²SCAN+rVV10": 1.44, "r²SCAN": 1.84, "rev-vdW-DF2": 1.48, "PBE0-D3(BJ)": 1.38}, "products": {"r²SCAN+rVV10": 0.55, "r²SCAN": 0.96, "rev-vdW-DF2": 0.56, "PBE0-D3(BJ)": 0.47}}, "barrier_eV": {"r²SCAN+rVV10": 0.58, "r²SCAN": 0.58, "rev-vdW-DF2": 0.55, "PBE0-D3(BJ)": 0.62}, "r²SCAN+rVV10": {"zero-point_energies_to_add_eV": {"before the top": 0.07, "top": 0.04, "products": 0.17}, "bare_film": {"M's_neighbours_Å": "O 1.61, O 1.63, N 1.68, N 1.73", "X's_neighbours_Å": "Si 1.72, Si 1.73, Si 1.75", "angles_at_X_from_M_degrees": [123, 125], "distances_Å": {"M–X": 1.73}, "Bader_charges": {"M": 3.19, "X": -2.32}, "gap_at_Γ_eV": {"r²SCAN+rVV10": 4.25, "PBE0-D3(BJ)": 6.07}}, "before the top": {"distances_Å": {"M–X": 1.76, "M–Y": 2.99, "Y–H": 1.43, "X–H": 2.65}, "Bader_charges": {"M": 3.18, "X": -2.33, "Y": -0.16, "H": 0.2}, "Y's_neighbours_Å": "H 1.43", "gap_at_Γ_eV": {"r²SCAN+rVV10": 4.34, "PBE0-D3(BJ)": 6.14}}, "top": {"distances_Å": {"M–X": 1.88, "M–Y": 2.81, "Y–H": 1.7, "X–H": 1.21}, "Bader_charges": {"M": 3.16, "X": -2.16, "Y": -0.53, "H": 0.41}, "gap_at_Γ_eV": {"r²SCAN+rVV10": 4.13, "PBE0-D3(BJ)": 5.87}}, "products": {"distances_Å": {"M–X": 2.08, "M–Y": 2.29, "Y–H": 3.8, "X–H": 1.03}, "Bader_charges": {"M": 3.1, "X": -1.98, "Y": -0.66, "H": 0.43}, "Y's_neighbours_Å": "Si 2.29", "gap_at_Γ_eV": {"r²SCAN+rVV10": 4.23, "PBE0-D3(BJ)": 6.04}}, "atoms_about_M_at_the_top_Å": "Si(M) 0.00 0.00 0.00; O 1.40 -0.81 -0.05; O -0.97 -1.26 0.39; N -0.07 1.00 1.34; N(X) 0.19 1.18 -1.45; H(H) -1.02 1.13 -1.57; Br(Y) -2.53 0.90 -0.82; Si -1.07 -1.89 1.90; Si 0.12 2.98 -1.22; Si 0.66 0.74 -3.08; O -0.62 3.35 0.15; O 1.38 -0.68 -3.15; O -0.71 0.62 -3.91; O 1.59 3.58 -1.26; O -0.62 3.59 -2.55; O 1.56 1.90 -3.71; O -4.16 0.57 1.50; O -5.32 0.29 -0.97", "rates": {"25 °C": {"log10_prefactor_per_s": 12.8, "log10_rate_once_there_per_s": 3.1, "log10_rate_at_1_bar_per_s": -20.4, "its_range_over_the_methods": [-27.2, -19.5], "free_energy_of_reaction_eV": 1.18}, "400 °C": {"log10_prefactor_per_s": 12.5, "log10_rate_once_there_per_s": 8.2, "log10_rate_at_1_bar_per_s": -6.6, "its_range_over_the_methods": [-9.6, -6.2], "free_energy_of_reaction_eV": 1.8}, "900 °C": {"log10_prefactor_per_s": 12.3, "log10_rate_once_there_per_s": 9.9, "log10_rate_at_1_bar_per_s": -1.8, "its_range_over_the_methods": [-3.5, -1.5], "free_energy_of_reaction_eV": 2.59}}}}, {"cell": 3, "atoms_M_and_X": [81, 18], "chosen_for": "a low top", "outcome": "The path has 2 saddles. M and X stay bonded in the products.", "over_the_free_gas_and_the_bare_film_eV": {"before the top": {"r²SCAN+rVV10": -0.43, "r²SCAN": -0.08, "rev-vdW-DF2": -0.39, "PBE0-D3(BJ)": -0.46}, "top": {"r²SCAN+rVV10": -0.22, "r²SCAN": 0.14, "rev-vdW-DF2": -0.17, "PBE0-D3(BJ)": -0.27}, "products": {"r²SCAN+rVV10": -0.72, "r²SCAN": -0.35, "rev-vdW-DF2": -0.68, "PBE0-D3(BJ)": -0.87}}, "barrier_eV": {"r²SCAN+rVV10": 0.22, "r²SCAN": 0.22, "rev-vdW-DF2": 0.22, "PBE0-D3(BJ)": 0.19}, "r²SCAN+rVV10": {"zero-point_energies_to_add_eV": {"before the top": 0.04, "top": 0.04, "products": 0.17}, "top's_imaginary_wavenumber_with_the_rest_of_the_film_held_per_cm": 39, "each_step's_start,_saddle_and_end_over_the_path's_start,_at_the_search's_settings,_eV": [[0.0, 0.22, -0.48], [-0.48, 0.11, -0.27]], "bare_film": {"M's_neighbours_Å": "N 1.62, N 1.70, N 1.79, N 1.82", "X's_neighbours_Å": "Si 1.62, Si 1.62", "angles_at_X_from_M_degrees": [142], "distances_Å": {"M–X": 1.62}, "Bader_charges": {"M": 3.09, "X": -2.23}, "gap_at_Γ_eV": {"r²SCAN+rVV10": 3.99, "PBE0-D3(BJ)": 5.8}}, "before the top": {"distances_Å": {"M–X": 1.62, "M–Y": 4.52, "Y–H": 1.43, "X–H": 4.41}, "Bader_charges": {"M": 3.09, "X": -2.23, "Y": -0.12, "H": 0.16}, "Y's_neighbours_Å": "H 1.43", "gap_at_Γ_eV": {"r²SCAN+rVV10": 3.96, "PBE0-D3(BJ)": 5.79}}, "top": {"distances_Å": {"M–X": 1.63, "M–Y": 3.73, "Y–H": 1.44, "X–H": 2.44}, "Bader_charges": {"M": 3.09, "X": -2.22, "Y": -0.18, "H": 0.19}, "gap_at_Γ_eV": {"r²SCAN+rVV10": 4.19, "PBE0-D3(BJ)": 6.0}}, "products": {"distances_Å": {"M–X": 1.81, "M–Y": 2.28, "Y–H": 3.91, "X–H": 1.02}, "Bader_charges": {"M": 3.02, "X": -1.96, "Y": -0.68, "H": 0.44}, "Y's_neighbours_Å": "Si 2.28", "gap_at_Γ_eV": {"r²SCAN+rVV10": 4.38, "PBE0-D3(BJ)": 6.13}}, "atoms_about_M_at_the_top_Å": "Si(M) 0.00 0.00 0.00; N(X) -0.61 -0.96 1.16; N -1.22 1.05 -0.51; N 0.88 -0.94 -1.24; N 1.49 1.01 0.22; Si 2.33 -0.21 -0.59; Si -2.74 0.37 -0.22; H(H) -1.01 1.14 2.34; Si 1.27 -2.49 -0.66; Si -0.76 2.36 -1.46; Si -0.82 -2.56 1.43; N 0.55 -3.39 0.57; O -3.28 -0.07 1.23; Br(Y) -1.35 2.54 2.38; N -1.40 -2.67 3.12; O -2.39 -0.21 3.75; Si -3.69 -0.13 2.77; O -1.68 3.55 5.17", "rates": {"25 °C": {"log10_prefactor_per_s": 11.9, "log10_rate_once_there_per_s": 8.2, "log10_rate_at_1_bar_per_s": 7.8, "its_range_over_the_methods": [1.9, 8.4], "free_energy_of_reaction_eV": -0.09}, "400 °C": {"log10_prefactor_per_s": 11.8, "log10_rate_once_there_per_s": 10.2, "log10_rate_at_1_bar_per_s": 6.4, "its_range_over_the_methods": [3.7, 6.8], "free_energy_of_reaction_eV": 0.52}, "900 °C": {"log10_prefactor_per_s": 11.8, "log10_rate_once_there_per_s": 10.8, "log10_rate_at_1_bar_per_s": 6.1, "its_range_over_the_methods": [4.5, 6.3], "free_energy_of_reaction_eV": 1.31}}}}], "run_times": ["r²SCAN+rVV10 relaxation of the film alone, in VASP, 3 runs (110 atoms): 214 to 222 s each on 16 vCPUs (AMD EPYC).", "a search for the reaction's paths with the learned potential PET-MAD and D3(BJ), 3 runs (112 atoms): 5,022 to 6,291 s each on 8 vCPUs (Intel Xeon).", "r²SCAN+rVV10 search for the saddle and its two sides, in VASP, with the learned potential PET-MAD choosing the steps, 6 runs (112 atoms): 1,442 to 5,689 s each on 16 vCPUs (AMD EPYC, Intel Xeon).", "r²SCAN+rVV10 relaxation of the products, in VASP, with the learned potential PET-MAD choosing the steps, 6 runs (112 atoms): 168 to 294 s each on 16 vCPUs (AMD EPYC, Intel Xeon).", "r²SCAN+rVV10 relaxation of the film once the gas is taken out, in VASP, with the learned potential PET-MAD choosing the steps, 6 runs (110 atoms): 207 to 431 s each on 16 vCPUs (AMD EPYC, Intel Xeon).", "a search for the molecule's other poses with the learned potential PET-MAD and D3(BJ), 6 runs (112 atoms): 52 to 73 s each on 4 vCPUs (AMD EPYC).", "single points in r²SCAN+rVV10, then rev-vdW-DF2, then r²SCAN, then PBE0-D3(BJ), in VASP, 22 runs (2 to 112 atoms): 338 to 2,079 s each on 16 vCPUs (AMD EPYC, Intel Xeon).", "r²SCAN+rVV10 vibrations of the reacting atoms, by finite differences, in VASP, 24 runs (110 to 112 atoms): 477 to 3,599 s each on 16 vCPUs (AMD EPYC, Intel Xeon).", "r²SCAN+rVV10 single points with no spin, opposed spins and as a triplet, in VASP, 12 runs (112 atoms): 493 to 2,271 s each on 16 vCPUs (AMD EPYC, Intel Xeon).", "r²SCAN+rVV10 relaxation and vibrations of the free gas, in VASP (2 atoms): 370 s on 16 vCPUs (AMD EPYC)."]}